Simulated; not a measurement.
{"formula": "La12Fe2In3", "space_group": "I4/mmm", "property": "orbital make-up of the electronic states", "method": {"name": "r²SCAN, with Löwdin's projections of the states", "program": "our DFT code", "known_error": "In our tests on 61 crystals, our DFT code and VASP agreed within 0.05 eV on a centre and 1 point on a share nine times in ten, but another choice of orbitals often changes a share by 10 to 60% of itself, and typically moves a centre by 0.1 eV, or by 0.3 for an early metal's d and 0.7 for a metal's p."}, "notes": ["Our DFT code projects the states on free atoms' orbitals, made orthogonal by Löwdin's method, and our own script averages over energy, so counts and shares are approximate.", "A shell's centre is the mean energy of the middle 80% of its filled states, over all its element's atoms, and its marks are the means around their 10% and 90% points. Its count includes its share of the bonds, so a formally empty shell has one too.", "Energies are from the Fermi level, and states are counted down to −12 eV, or −17 for La 5d, In 5s and In 5p. A shell may have gaps between its marks, so its centre is a mean and needn't be a level. Weight in a distant band can pull a mark far out, and the centre too.", "Densities of states are of both spins, and are converged to about 5%, except beside narrow peaks and in dips. Those at the Fermi level are averaged over about 0.1 eV, so beside a steep edge they take in its tail.", "The rest of the states lies in shells that aren't named, such as most elements' outer s, or in no orbital, as between the atoms. Most metals' empty p shells aren't projected on, so their neighbours' counts and shares take in part of that weight.", "The d shell of La is wide enough to take in part of the neighbours' states, so its weight in the filled states and at the Fermi level can be too high.", "The f shell of La is empty in the free atom, so its count is mixed in from other states, and its weight in the filled states and at the Fermi level depends much on the projection.", "These states are calculated without spin–orbit coupling, which would split In 5p.", "The remaining notes are on the crystal's structure and ground state.", "r²SCAN puts the magnetic metals Cr, Fe and Co too low in energy beside many of their compounds, so one that has been made can seem unstable, most of all where that element is among its competing phases.", "r²SCAN can give a metal moments that are too large, or that the real one lacks, and can choose the wrong order."], "values": {"filled_shells": {"La 5d": {"electrons_per_atom": 2.2, "centre_eV": -1.24, "lower_mark_eV": -3.2, "upper_mark_eV": -0.3}, "La 4f": {"electrons_per_atom": 0.1, "centre_eV": -0.9, "lower_mark_eV": -2.4, "upper_mark_eV": -0.2}, "Fe 3d": {"electrons_per_atom": 6.7, "centre_eV": -2.53, "lower_mark_eV": -3.6, "upper_mark_eV": -0.8}, "In 5s": {"electrons_per_atom": 1.2, "centre_eV": -5.29, "lower_mark_eV": -5.6, "upper_mark_eV": -4.3}, "In 5p": {"electrons_per_atom": 2.2, "centre_eV": -1.27, "lower_mark_eV": -2.1, "upper_mark_eV": -0.4}}, "states_at_the_fermi_level_per_eV_per_atom": 0.9, "mean_states_per_eV_per_atom_in_ranges_from_the_fermi_level": {"−1.5 to 0 eV": 1.13, "−0.3 to 0 eV": 0.73, "0 to 0.3 eV": 1.22, "0 to 1.5 eV": 1.59}, "shares_at_the_fermi_level_percent": {"La 5d": 73, "La 4f": 7, "Fe 3d": 6, "In 5p": 6, "the rest": 8}, "states_at_the_fermi_level_per_eV_per_atom_of_its_element": {"La 5d": 0.93, "La 4f": 0.088, "Fe 3d": 0.47, "In 5s": 0.015, "In 5p": 0.3}}, "structure": {"cell": {"a": 9.977, "c": 11.031}, "sites": [["La", "8h", 0.3012, 0.3012, 0], ["La", "16n", 0, 0.2474, 0.2073], ["Fe", "4e", 0, 0, 0.392], ["In", "2a", 0, 0, 0], ["In", "4c", 0, 0.5, 0]], "relaxed_in": "r²SCAN", "starting_structure": "a guess, made by putting other elements into another crystal's structure, and relaxing or resizing it with learned potentials"}, "ground_state": {"method": "r²SCAN", "program": "our DFT code", "energy_above_hull_meV_per_atom": 67, "magnetic_order": "antiferromagnetic"}, "notes_on_the_results": {"notes": ["Within 1.5 eV of the Fermi level the density of states, per eV and atom and averaged over about 0.1 eV, is highest (1.83) at +0.85 eV. Within 1.5 eV of the Fermi level it is lowest (0.67) at −0.15 eV."]}, "run_times": {"this_property": ["Our DFT code, r²SCAN single point with density of states (34 atoms, 4×4×4 k-mesh, 294-point k-mesh for the density of states, spin-polarised): 14 min on 16 vCPUs (Intel Xeon)."]}}